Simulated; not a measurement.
{"formula": "CdZnO2", "space_group": "Cm", "property": "effective masses", "method": {"name": "r²SCAN without spin–orbit coupling or phonons, as the bare bands' conductivity masses, averaged over each edge's carriers at 300 K", "program": "The DFT code and BoltzTraP2 26.3.1"}, "notes": ["A carrier's mass is the harmonic mean over directions.", "The distance to the next band is the least at one k-point, among the states within 0.1 eV of the edge.", "Coordinates of k are in the reciprocal axes of the conventional cell.", "The remaining notes are on the crystal's structure and ground state.", "The gap of an oxide of Zn, Cd, In or tetravalent Sn in r²SCAN is often half the real one."], "caution": "Some of these results are doubtful; see the notes after them.", "values": {"electron_mass_mₑ": 0.12, "electron_masses_by_direction_mₑ": {"at 5° from the normal to the ab plane": 0.11, "at 5° from a": 0.13, "along b": 0.14}, "electron_density_of_states_mass_mₑ": 0.12, "effective_density_of_conduction_states_at_300_K_per_cm3": 9.9e+17, "conduction_bottom_at": "Γ", "distance_to_the_next_conduction_band_eV": 4.5, "hole_mass_mₑ": 1.5, "hole_masses_by_direction_mₑ": {"along b": 0.59, "at 4° from a": 4.0, "at 4° from the normal to the ab plane": 10}, "hole_density_of_states_mass_mₑ": 2.8, "effective_density_of_valence_states_at_300_K_per_cm3": 1.2e+20, "valence_top_at": "zone-boundary point k = (1, 0, −0.5)", "distance_to_the_next_valence_band_eV": 0.3}, "structure": {"cell": {"a": 12.06, "b": 3.093, "c": 6.164, "beta": 118.42}, "sites": [["Cd", "2a", 0, 0, 0], ["Cd", "2a", 0.2427, 0, 0.4945], ["Zn", "2a", 0.4822, 0, 0.4827], ["Zn", "2a", 0.7556, 0, 1.0006], ["O", "2a", 0.3278, 0, 0.8971], ["O", "2a", 0.5751, 0, 0.8389], ["O", "2a", 0.5895, 0, 0.3316], ["O", "2a", 0.8548, 0, 0.3721]], "relaxed_in": "r²SCAN", "starting_structure": "a calculated one from the Alexandria database"}, "ground_state": {"method": "r²SCAN", "program": "dft", "energy_above_hull_meV_per_atom": 95, "magnetic_order": "none"}, "notes_on_the_results": {"notes": ["The gap of these bands, 0.29 eV, is well under HSE06's with spin–orbit coupling, 1.26, so a light band's mass is probably too light.", "The remaining notes are on the crystal's structure and ground state.", "Another structure of this formula, one from Alexandria in space group Pna2_1, lies 54 meV per atom below the crystal."], "on_the_method": {"known_error": "These bands' gap is far from HSE06's, which our tests don't cover, and a light band's mass can then be off by a factor of two or more."}}, "run_times": {"this_property": ["r²SCAN single point with band energies (8 atoms, 225 k-points, bands at 146 k-points): 22 s on 4 vCPUs (Intel Xeon).", "r²SCAN single point with band energies, 4 runs (8 atoms, 225 k-points): from 8 s (bands at 253 k-points) to 15 s (bands at 294 k-points) on 16 vCPUs (AMD EPYC), summing to 44 s.", "BoltzTraP2, band interpolation and Boltzmann transport (8 atoms, 4 bands, 653 irreducible k-points): 11 s on 4 vCPUs (Intel Xeon).", "Together these used 14 vCPU-minutes."]}}